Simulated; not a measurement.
{"formula": "Y3TeBr7", "space_group": "Cm", "property": "relaxed structure and formation energy", "method": {"name": "r²SCAN+rVV10", "program": "dft", "known_error": "On layered crystals in our tests, it missed measured formation enthalpies by 0.08 eV per atom and volumes by 1.9% on average. Its competing phases and elements may have used any of our builds. Put on one zero, their energies agreed within 0.13 meV per atom in nine of ten, but about one magnetic run in fifty ended in another state."}, "notes": ["A learned potential took the relaxation's first steps, and DFT finished it. No distortion of lower symmetry was looked for, except any that an order of spins or orbitals brings, so the crystal may be unstable against one.", "The values with spin–orbit coupling rest on a further run, with no atom moved. All the others leave it out.", "The hull is built from a list of measured and predicted phases of these elements, in the same method. Most of those were relaxed by a learned potential and then loosely by DFT, which in a few left the potential's cell as it was.", "In our tests the cohesive energies of 22 transition metals missed by 0.4 eV per atom on average, and a compound carries its elements' errors in proportion.", "A label such as Y1 counts that element's sites, in the structure's order.", "The formation energy is relative to hcp Y (ferromagnetic in r²SCAN+rVV10, unlike the real metal; the moments lower that metal by about 40 meV per Y atom), trigonal Te and solid Br₂.", "Our list of phases has no other structure of this formula, so none was compared.", "The gap of a halide in r²SCAN+rVV10 is typically 25 to 35% too narrow, by our tests.", "With spin–orbit coupling a gap in r²SCAN+rVV10 is usually too narrow, so it needn't be nearer the real one than the gap without."], "values": {"formation_energy_eV_per_atom": -2.033, "energy_above_hull_meV_per_atom": 31, "cohesive_energy_eV_per_atom": 4.39, "band_gap_eV": 2.86, "gap_is_direct": false, "least_direct_gap_eV": 2.9, "density_g_per_cm3": 4.16, "volume_Å3_per_atom": 34.63, "magnetic_order": "none", "formation_energy_with_spin_orbit_eV_per_atom": -2.028, "band_gap_with_spin_orbit_eV": 2.7, "least_direct_gap_with_spin_orbit_eV": 2.75, "dimensions_of_bonding": 2, "is_polar": true, "nearest_neighbours_Å": {"Y–Br": 2.79, "Y–Te": 2.96}, "neighbours": {"Y1 and Y2": "5 Br at 2.79 to 2.95 Å and 1 Te at 2.96 to 2.97 Å [YBr₅Te octahedron, angles 85 to 94°]", "Te": "3 Y (1 at 2.96 and 2 at 2.97 Å)", "Br1, Br3, Br4 and Br5": "2 Y at 2.79 to 2.81 Å (92 to 99° apart)", "Br2": "3 Y (1 at 2.94 and 2 at 2.95 Å)"}, "lowest_mixture_of_other_formulas": [{"formula": "YBr3", "space_group": "R-3", "share_of_atoms": 0.849, "formation_energy_eV_per_atom": -2.132, "structure_is_by_analogy": true}, {"formula": "Y2Te3", "space_group": "Fddd", "share_of_atoms": 0.151, "formation_energy_eV_per_atom": -1.685, "structure_is_from": "the Materials Project"}], "energy_above_that_mixture_meV_per_atom": 31}, "structure": {"cell": {"a": 12.854, "b": 8.277, "c": 9.551, "beta": 131.44}, "sites": [["Y", "2a", 0, 0, 0], ["Y", "4b", 0.2392, 0.2439, 0.489], ["Te", "2a", 0.3021, 0, 0.3258], ["Br", "2a", 0.1957, 0, 0.6502], ["Br", "2a", 0.7027, 0, 0.6682], ["Br", "2a", 0.7769, 0, 0.3357], ["Br", "4b", 0.0202, 0.2422, 0.815], ["Br", "4b", 0.4566, 0.2618, 0.1655]], "relaxed_in": "r²SCAN+rVV10", "before_relaxation": {"source": "a calculated one from the Alexandria database", "space_group": "Cm", "cell": {"a": 14.038, "b": 8.413, "c": 10.111, "beta": 133.86}, "sites": [["Y", "2a", 0, 0, 0], ["Y", "4b", 0.2428, 0.2433, 0.4873], ["Te", "2a", 0.2928, 0, 0.3244], ["Br", "2a", 0.2051, 0, 0.6405], ["Br", "2a", 0.7113, 0, 0.6598], ["Br", "2a", 0.7743, 0, 0.3416], ["Br", "4b", 0.0121, 0.2382, 0.8159], ["Br", "4b", 0.4691, 0.2639, 0.1673]]}}, "notes_on_the_results": {"notes": ["Through its 1 Te and 5 Br, each Y shares edges with 4 Y.", "The strongest bonds, judged by their lengths, form layers, and the shortest contact between those is Te–Br at 3.86 Å.", "No moments survive from a start with parallel spins.", "The band gap is indirect, from Γ to the zone-boundary point k = (1, 0, −0.5). The least direct gap lies at Γ. Here k is in the reciprocal axes of the conventional cell."]}, "run_times": {"relaxation_and_ground_state": ["The learned potential PET-MAD, first guess at the structure, which DFT may not use (11 atoms): 12 s on 4 vCPUs (AMD EPYC).", "r²SCAN+rVV10 single point, 2 runs (11 atoms): 9 s (16 k-points) and 24 s (3×3×3 k-mesh, spin-polarised) on 4 vCPUs (Intel Xeon).", "r²SCAN+rVV10 relaxation, 2 runs (11 atoms): 12 s (3×3×3 k-mesh, 7 steps) and 18 s (108 k-points, 2 steps) on 16 vCPUs (Intel Xeon).", "r²SCAN+rVV10 single point with band energies (11 atoms, 3×3×3 k-mesh, bands at 77 k-points): 21 s on 16 vCPUs (Intel Xeon).", "r²SCAN+rVV10 single point with band energies (11 atoms, 3×3×3 k-mesh, bands at 11 k-points): 13 s on 4 vCPUs (Intel Xeon).", "r²SCAN+rVV10+SOC single point with band energies, 2 runs (11 atoms, 16 k-points): 6 s (bands at 11 k-points) and 10 s (with a search for the band edges over many further k-points) on 16 vCPUs (AMD EPYC).", "Together these used 22 vCPU-minutes."]}}